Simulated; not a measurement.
{"material": "amorphous Fe₆₁B₃₄W₅", "nominal_atomic_percent": {"B": 34.0, "Fe": 61.0, "W": 5.0}, "how_its_cells_were_made": "The learned potential PET-OMat-S 1.0 cooled 4 melts of about 100 atoms (starting temperature 2500 to 2700 K) at 68 to 76 K/ps, with its pressure corrected to DFT's, to 45% of their starting temperature, and then to 300 K in a few ps. VASP, in r²SCAN at one k-point, with collinear spin from a ferromagnetic start, then relaxed each glass's atoms and volume at 0 K. So fast a quench leaves more disorder than a real glass has, and the composition may really crystallise or unmix.", "cell": "Number 2 of 4. One cell's values scatter about the glass's.", "atoms_in_the_cell": {"B": 34, "Fe": 61, "W": 5}, "structure": {"method": "A learned potential's quench, relaxed in r²SCAN by VASP.", "cubic_cell_side_angstrom": 9.908, "positions_angstrom": {"B": [[8.43, 9.64, 7.93], [3.06, 3.94, 5.9], [8.07, 5.32, 4.88], [2.61, 1.76, 9.78], [8.4, 1.39, 4.22], [3.04, 4.09, 1.46], [2.82, 5.32, 0.03], [4.05, 8.11, 5.12], [1.58, 3.28, 2.21], [0.94, 9.37, 0.06], [6.66, 8.23, 2.68], [7.08, 3.76, 2.35], [0.58, 4.03, 3.53], [8.73, 2.02, 0.21], [0.23, 9.49, 1.66], [4.07, 1.24, 3.78], [8.04, 7.15, 4.71], [4.95, 6.09, 7.48], [7.11, 4.79, 8.25], [3.4, 8.28, 2.14], [0.19, 2.38, 3.02], [3.58, 5.75, 1.7], [4.49, 9.24, 8.27], [5.01, 5.69, 3.47], [3.41, 1.11, 5.51], [6.95, 0.04, 6.66], [9.66, 4.51, 5.14], [6.02, 3.89, 9.25], [9.26, 2.4, 7.11], [9.52, 5.36, 0.3], [8.32, 8.1, 8.78], [1.59, 6.32, 7.03], [8.91, 6.16, 1.73], [5.39, 2.41, 8.62]], "Fe": [[3.32, 7.34, 8.05], [1.71, 5.28, 4.92], [5.45, 8.22, 6.7], [5.14, 0.97, 7.18], [9.83, 8.4, 4.96], [7.3, 5.06, 0.52], [3.79, 2.15, 1.93], [6.97, 2.01, 5.63], [2.04, 7.6, 5.59], [5.86, 7.36, 4.44], [2.55, 0.06, 1.48], [5.19, 7.02, 1.94], [7.23, 5.94, 2.92], [9.55, 6.3, 6.19], [2.16, 2.15, 4.06], [8.95, 0.5, 6.12], [8.7, 6.1, 8.4], [0.02, 2.47, 5.17], [0.56, 1.33, 8.52], [7.34, 7.5, 0.75], [9.6, 6.07, 3.71], [9.81, 7.56, 0.45], [3.26, 9.33, 6.62], [8.47, 1.25, 2.19], [6.67, 9.84, 1.3], [7.43, 9.42, 4.3], [0.35, 0.37, 3.63], [6.21, 1.87, 3.28], [4.27, 5.75, 5.57], [6.46, 6.93, 8.57], [4.65, 8.45, 0.23], [6.65, 2.45, 0.74], [9.14, 3.7, 1.58], [2.35, 7.55, 0.43], [1.55, 3.59, 9.78], [6.16, 4.34, 4.47], [1.29, 7.96, 2.79], [8.78, 9.84, 0.07], [8.09, 4.01, 6.55], [4.57, 2.74, 5.15], [5.47, 3.88, 7.15], [8.73, 8.22, 2.62], [1.11, 5.85, 8.92], [4.03, 3.44, 9.68], [0.78, 1.58, 1.1], [6.76, 5.99, 6.38], [5.24, 4.33, 1.85], [2.7, 9.48, 4.09], [2.61, 9.77, 8.87], [8.32, 3.46, 3.84], [6.51, 9.26, 8.74], [3.23, 4.96, 7.81], [3.3, 6.89, 3.56], [4.62, 0.95, 9.79], [4.88, 9.51, 2.72], [9.09, 3.7, 8.96], [7.91, 8.07, 6.64], [3.39, 4.3, 3.56], [1.38, 0.68, 6.17], [5.22, 0.08, 5.03], [4.78, 5.85, 9.7]], "W": [[7.48, 1.74, 8.22], [1.32, 5.51, 1.86], [0.96, 3.97, 7.05], [0.56, 8.4, 7.87], [3.03, 2.32, 7.56]]}}, "density": {"method": "The volume that VASP's r²SCAN gave after the learned potential's quench.", "known_error": "Against 31 measured amorphous metals it was 3% high on average, and its root-mean-square error in a change was 9%.", "g_per_cm3": 8.01}}